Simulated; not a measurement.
{"material": "amorphous SiO₂/largely crystalline HfO₂ with an oxide layer of 50% Gd and 50% Ho", "family": "dipole layers between amorphous silica and largely crystalline hafnia", "design": {"dopant": "Ho", "codopant": "Gd", "share": 50}, "added_cations_1e14_per_cm2": {"Gd": 3.63, "Ho": 3.63}, "method": "Learned potentials made this structure. NEP89 quenched the two films, and PET-MAD relaxed them, and then, with every mass set to 25 u, melted the middle of the stack at 5000 K, held it at 3200 K for 4.5 ps, cooled it to 1400 K in 9 ps and then to 100 K, and relaxed it. r²SCAN in VASP at 420 eV (PAW, Γ point, dipole correction) then relaxed it for up to 12 steps, towards 0.12 eV/Å. Atoms tagged 0 stayed where the potentials put them, and those tagged 2 moved as one body. A threshold shift is the vacuum step of a blank, which is the same stack with a layer of HfO₂, less this stack's. The learned potential is poor for open 4f shells, so it melted Y in place of Gd, and only the DFT relaxation tells the two apart. There Gd is trivalent, with its 4f electrons held in the core, so their levels are left out of the gap. The learned potential is poor for open 4f shells, so it melted Y in place of Ho, and only the DFT relaxation tells the two apart. There Ho is trivalent, with its 4f electrons held in the core, so their levels are left out of the gap. Our DFT code has no PAW file of Eu, Gd or Yb with 4f in the core, so VASP calculated these cells. The undoped ones are our DFT code's.", "check_against_measurements": "This method missed its check: for six elements, differences between mean shifts were 0.32 V off, where 0.25 was allowed and predicting no change gives 0.44. That supports a large change's direction, and not its size. The other quantities are unchecked. Measured with Gd alone, in other stacks: about −0.35 V from a cap of unknown dose, though +0.11 V without the gate's silicon overlayer (Caraveo-Frescas et al., Applied Physics Letters, 2012). No measured shift was compared for Ho.", "limits": "There is no silicon channel, gate metal or fixed charge, and the layer was put at the interface by hand. The potentials have no explicit long-range electrostatics. PET-MAD's energies favour large dipoles more than r²SCAN's do, so it probably exaggerates differences between layers. The slab's free faces can set its gap. The melt's height is fixed by an assumed volume for each oxide, which the added thickness mostly repeats.", "note": "This is one small glass. Its step scatters from glass to glass by 0.6 to 1.2 V, depending on the layer, so only the mean of many is a prediction. A state's shares are of its weight inside VASP's PAW spheres, and another division would give other shares.", "caution": "Some of these results are doubtful; see the notes after them.", "zero_of_the_shifts": "The blank only adds HfO₂ to HfO₂, which should shift nothing, yet its vacuum step lies 0.26 ± 0.05 V from that of the stack with no layer, for an unknown cause. So the zero of these shifts is unsure by about that much, and those from the blank were mostly more negative than the measured ones.", "threshold_shift_of_all_cells_V": {"mean": -0.358, "standard_error": 0.07, "cells": 127, "mean_from_the_stack_with_no_layer": -0.099}, "r2SCAN": {"vacuum_step_hafnia_less_silica_eV": -1.33, "slab_gap_eV": 4.113, "highest_filled_state_shares": {"Si": 0.0, "O": 0.92, "Hf": 0.03, "Ho": 0.04, "Gd": 0.01}, "lowest_empty_state_shares": {"Si": 0.01, "O": 0.12, "Hf": 0.66, "Ho": 0.02, "Gd": 0.2}, "threshold_shift_V": -0.275, "largest_force_left_eV_per_angstrom": 0.077, "dopants": {"Gd": {"effective_coordination_number": 5.99, "oxygen_bond_angstrom": 2.335, "share_of_its_oxygens_on_Si": 0.47, "share_of_its_oxygens_on_Hf": 0.65}, "Ho": {"effective_coordination_number": 4.51, "oxygen_bond_angstrom": 2.194, "share_of_its_oxygens_on_Si": 0.5, "share_of_its_oxygens_on_Hf": 0.5}}, "Si_O_Si_bridges": 43, "oxygens_on_one_Si": 11, "O_O_bonds": 0}, "structure_from_the_learned_potentials": {"cell_angstrom": [10.5, 10.5, 30.0], "elements": "Si Si O O Si O O Si O Si Si Si O O O O Si Si O O O O Si O O O O O Si O Si O O O O O Si O Si O Si O O O O O O O O O Si O Si Si Si Si O Si O O O O O Si Si O O O O O O Si O Hf O Hf O O O O O O O O O Hf O Hf Hf O O O O O O Hf Hf O Hf Hf O O O O O O Hf Hf O Hf Hf Hf O O Hf O Hf O O Hf O Hf O O Hf Hf O Hf O O O O O O Hf O O O O Hf O Hf O O O Ho Ho O O Gd O O Ho O Gd Gd O O O O O Gd Ho O", "tags": "01100001000110100010110101011010010101101011100000010111000111101101010122212111112121121221121211112112222111212221222222221211222111221122111111111111111111111111", "positions_angstrom": [[4.136, 7.156, 6.695], [7.11, 0.311, 13.232], [7.535, 3.31, 11.604], [8.192, 3.64, 9.013], [0.783, 10.255, 6.347], [3.46, 0.611, 9.379], [5.888, 6.121, 8.914], [2.764, 6.589, 11.097], [10.328, 5.417, 8.292], [1.398, 2.364, 6.841], [1.23, 7.497, 6.266], [5.993, 9.633, 16.035], [6.551, 4.263, 14.087], [1.045, 3.868, 6.417], [2.446, 2.834, 10.244], [9.166, 0.664, 9.212], [3.33, 0.616, 7.772], [4.938, 7.411, 9.31], [9.954, 0.263, 20.817], [4.761, 0.127, 7.232], [4.56, 2.397, 13.82], [4.164, 7.062, 16.863], [5.347, 4.935, 7.892], [3.23, 0.966, 11.973], [4.253, 4.158, 8.801], [6.54, 10.096, 14.579], [7.31, 9.97, 7.448], [1.598, 6.389, 10.028], [9.406, 5.487, 12.633], [4.71, 5.647, 6.576], [8.72, 3.675, 10.527], [0.608, 2.029, 8.222], [0.932, 1.259, 5.712], [1.038, 0.626, 10.454], [3.703, 7.352, 8.254], [3.405, 5.038, 11.348], [5.804, 9.42, 7.516], [4.81, 2.924, 11.249], [3.957, 7.814, 15.394], [8.168, 1.87, 7.067], [10.455, 1.512, 9.619], [9.794, 10.191, 6.943], [9.076, 4.139, 13.555], [5.83, 0.612, 12.254], [2.365, 7.321, 12.476], [0.265, 6.257, 5.823], [1.03, 7.616, 7.896], [5.348, 8.243, 6.448], [2.071, 10.156, 7.365], [5.714, 8.797, 9.02], [7.937, 3.423, 7.44], [9.957, 2.642, 10.637], [8.584, 0.428, 7.69], [2.538, 1.223, 10.546], [3.762, 3.777, 10.32], [1.488, 6.902, 13.859], [6.418, 3.913, 7.263], [10.377, 4.962, 6.73], [2.784, 7.264, 5.838], [4.174, 7.353, 10.718], [0.406, 5.979, 12.835], [9.301, 5.069, 11.047], [4.364, 9.392, 15.711], [0.256, 6.779, 9.061], [4.641, 1.693, 12.371], [8.374, 6.7, 12.85], [2.973, 2.084, 7.142], [9.814, 7.654, 10.011], [0.846, 8.879, 5.496], [7.476, 1.865, 13.769], [8.918, 4.305, 6.485], [7.652, 3.399, 13.225], [3.561, 0.325, 24.44], [10.18, 7.323, 22.977], [6.047, 2.074, 22.676], [8.66, 5.389, 20.354], [6.044, 5.573, 22.684], [1.862, 5.44, 18.844], [0.951, 3.83, 17.043], [2.316, 1.763, 18.912], [0.679, 0.525, 16.65], [8.37, 2.345, 16.158], [0.795, 9.071, 22.684], [8.214, 0.37, 18.7], [0.793, 5.574, 22.69], [8.718, 9.214, 20.117], [9.75, 2.405, 18.58], [2.268, 2.074, 24.068], [6.047, 0.198, 19.199], [8.809, 3.822, 24.445], [8.77, 2.079, 22.481], [4.587, 7.307, 20.623], [8.598, 6.263, 15.98], [3.523, 2.08, 22.484], [7.2, 0.593, 20.809], [10.18, 3.823, 22.973], [3.677, 2.24, 20.335], [2.271, 3.722, 20.608], [9.713, 7.912, 16.119], [8.729, 1.869, 20.33], [6.045, 9.072, 22.681], [1.924, 7.161, 20.634], [10.015, 3.745, 20.833], [3.521, 9.071, 22.488], [3.558, 3.823, 24.443], [8.767, 5.572, 22.488], [2.266, 5.572, 24.073], [5.474, 7.474, 18.716], [4.791, 3.946, 20.823], [0.62, 7.228, 18.977], [2.266, 9.072, 24.072], [9.277, 0.789, 16.99], [8.809, 0.326, 24.435], [8.808, 7.323, 24.446], [7.516, 9.072, 24.069], [2.44, 7.907, 14.934], [10.184, 0.324, 22.968], [6.368, 3.822, 24.494], [3.518, 5.572, 22.487], [7.517, 2.074, 24.065], [3.558, 7.322, 24.441], [4.933, 0.324, 22.97], [6.37, 0.325, 24.494], [1.118, 3.822, 24.5], [3.198, 5.583, 20.404], [7.515, 5.572, 24.071], [4.458, 4.291, 15.835], [5.996, 4.173, 19.02], [1.12, 0.324, 24.495], [1.118, 7.325, 24.504], [6.367, 7.324, 24.497], [7.549, 3.618, 20.157], [4.482, 5.512, 18.753], [6.819, 8.761, 19.609], [4.93, 3.823, 22.969], [8.77, 9.069, 22.486], [4.477, 0.389, 20.758], [9.802, 5.301, 18.75], [0.796, 2.075, 22.681], [4.93, 7.321, 22.971], [4.494, 9.326, 18.652], [0.889, 3.529, 19.062], [9.522, 8.424, 18.387], [0.797, 6.964, 16.956], [6.98, 6.055, 19.347], [3.091, 9.006, 20.39], [9.522, 8.323, 12.106], [6.823, 4.251, 17.154], [8.821, 9.668, 15.964], [6.079, 2.57, 15.765], [4.881, 6.885, 14.399], [0.136, 7.901, 14.263], [2.464, 10.475, 17.428], [1.677, 9.01, 18.749], [6.434, 6.028, 15.729], [9.3, 4.248, 16.769], [9.639, 7.306, 20.701], [2.198, 5.494, 14.495], [5.242, 2.209, 18.895], [6.471, 8.22, 16.728], [6.037, 0.468, 16.984], [2.568, 5.342, 16.71], [4.131, 4.678, 13.753], [8.278, 10.012, 12.535]]}, "structure_after_r2SCAN": {"cell_angstrom": [10.5, 10.5, 30.0], "elements": "Si Si O O Si O O Si O Si Si Si O O O O Si Si O O O O Si O O O O O Si O Si O O O O O Si O Si O Si O O O O O O O O O Si O Si Si Si Si O Si O O O O O Si Si O O O O O O Si O Hf O Hf O O O O O O O O O Hf O Hf Hf O O O O O O Hf Hf O Hf Hf O O O O O O Hf Hf O Hf Hf Hf O O Hf O Hf O O Hf O Hf O O Hf Hf O Hf O O O O O O Hf O O O O Hf O Hf O O O Ho Ho O O Gd O O Ho O Gd Gd O O O O O Gd Ho O", "tags": "01100001000110100010110101011010010101101011100000010111000111101101010122212111112121121221121211112112222111212221222222221211222111221122111111111111111111111111", "positions_angstrom": [[4.136, 7.156, 6.695], [7.223, 0.247, 12.964], [7.599, 3.24, 11.498], [8.192, 3.64, 9.013], [0.783, 10.255, 6.347], [3.46, 0.611, 9.379], [5.888, 6.121, 8.914], [2.757, 6.594, 11.029], [10.328, 5.417, 8.292], [1.398, 2.364, 6.841], [1.23, 7.497, 6.266], [6.234, 9.517, 15.731], [6.609, 4.172, 13.87], [1.045, 3.868, 6.417], [2.454, 2.812, 10.256], [9.166, 0.664, 9.212], [3.33, 0.616, 7.772], [4.938, 7.411, 9.31], [10.207, 0.18, 20.474], [4.761, 0.127, 7.232], [4.682, 2.225, 13.799], [4.446, 6.993, 16.571], [5.347, 4.935, 7.892], [3.273, 0.913, 11.954], [4.253, 4.158, 8.801], [6.71, 9.891, 14.234], [7.31, 9.97, 7.448], [1.608, 6.334, 9.959], [9.466, 5.464, 12.631], [4.71, 5.647, 6.576], [8.793, 3.684, 10.482], [0.608, 2.029, 8.222], [0.932, 1.259, 5.712], [1.044, 0.599, 10.45], [3.703, 7.352, 8.254], [3.393, 5.057, 11.302], [5.804, 9.42, 7.516], [4.783, 2.975, 11.319], [4.152, 7.741, 15.117], [8.168, 1.87, 7.067], [10.469, 1.491, 9.612], [9.794, 10.191, 6.943], [9.124, 4.071, 13.502], [5.924, 0.596, 12.019], [2.246, 7.402, 12.313], [0.265, 6.257, 5.823], [1.03, 7.616, 7.896], [5.348, 8.243, 6.448], [2.071, 10.156, 7.365], [5.714, 8.797, 9.02], [7.937, 3.423, 7.44], [10.038, 2.668, 10.603], [8.584, 0.428, 7.69], [2.54, 1.2, 10.554], [3.749, 3.78, 10.313], [1.594, 6.883, 13.761], [6.418, 3.913, 7.263], [10.377, 4.962, 6.73], [2.784, 7.264, 5.838], [4.174, 7.364, 10.709], [0.476, 5.829, 12.922], [9.325, 5.081, 11.04], [4.589, 9.307, 15.433], [0.256, 6.779, 9.061], [4.705, 1.614, 12.316], [8.469, 6.708, 12.859], [2.973, 2.084, 7.142], [9.842, 7.653, 10.028], [0.846, 8.879, 5.496], [7.57, 1.755, 13.611], [8.918, 4.305, 6.485], [7.736, 3.293, 13.101], [3.815, 0.233, 24.072], [10.435, 7.23, 22.609], [6.301, 1.981, 22.309], [8.897, 5.29, 20.011], [6.299, 5.48, 22.316], [2.033, 5.366, 18.6], [1.221, 3.699, 16.768], [2.609, 1.568, 18.585], [0.888, 0.384, 16.336], [8.588, 2.288, 15.899], [1.05, 8.979, 22.316], [8.44, 0.299, 18.389], [1.048, 5.481, 22.322], [8.931, 9.16, 19.833], [10.032, 2.252, 18.289], [2.522, 1.981, 23.701], [6.299, 0.079, 18.872], [9.064, 3.729, 24.077], [9.024, 1.986, 22.113], [4.828, 7.225, 20.288], [8.801, 6.24, 15.735], [3.777, 1.988, 22.117], [7.485, 0.424, 20.493], [10.435, 3.731, 22.606], [3.949, 2.132, 19.96], [2.554, 3.599, 20.222], [9.844, 7.896, 15.967], [8.963, 1.772, 19.993], [6.3, 8.98, 22.313], [2.188, 7.104, 20.311], [10.271, 3.66, 20.498], [3.776, 8.979, 22.12], [3.813, 3.73, 24.075], [9.022, 5.48, 22.12], [2.521, 5.479, 23.705], [5.718, 7.386, 18.4], [5.047, 3.847, 20.48], [0.852, 7.155, 18.688], [2.521, 8.979, 23.704], [9.507, 0.74, 16.692], [9.064, 0.233, 24.067], [9.062, 7.23, 24.079], [7.77, 8.979, 23.701], [2.599, 7.878, 14.789], [10.438, 0.231, 22.6], [6.622, 3.729, 24.126], [3.772, 5.48, 22.119], [7.772, 1.981, 23.697], [3.812, 7.23, 24.074], [5.188, 0.231, 22.602], [6.625, 0.232, 24.127], [1.372, 3.729, 24.133], [3.43, 5.497, 20.076], [7.77, 5.479, 23.704], [4.626, 4.206, 15.632], [6.237, 4.115, 18.726], [1.375, 0.232, 24.127], [1.372, 7.232, 24.136], [6.622, 7.231, 24.129], [7.813, 3.515, 19.799], [4.686, 5.415, 18.434], [7.072, 8.667, 19.242], [5.184, 3.73, 22.601], [9.024, 8.977, 22.118], [4.77, 0.306, 20.41], [10.023, 5.176, 18.427], [1.05, 1.982, 22.313], [5.185, 7.228, 22.603], [4.754, 9.223, 18.333], [1.106, 3.436, 18.76], [9.756, 8.373, 18.094], [0.938, 6.839, 16.679], [7.202, 5.965, 19.074], [3.352, 8.925, 20.034], [9.641, 8.33, 12.084], [7.041, 4.219, 16.88], [8.96, 9.649, 15.688], [6.214, 2.466, 15.663], [5.005, 6.801, 14.077], [0.275, 7.924, 14.12], [2.677, 10.353, 17.071], [1.937, 8.882, 18.387], [6.639, 5.965, 15.41], [9.57, 4.218, 16.378], [9.883, 7.21, 20.362], [2.45, 5.488, 14.269], [5.514, 2.141, 18.508], [6.726, 8.122, 16.431], [6.29, 0.335, 16.689], [2.815, 5.263, 16.484], [4.294, 4.538, 13.562], [8.425, 10.034, 12.23]]}, "notes_on_the_results": {"known_limit": "Where our DFT code holds a lanthanide's 4f shell in the core, it uses pslibrary's PAW files with an added f projector. That projector was set by agreement with VASP, so a repeat in VASP isn't wholly independent. "}, "run_times": ["melt and quench of 2 cells with the learned potential PET-MAD, 64 runs (164 atoms): 2,110 to 5,670 s each on 4 vCPUs (AMD EPYC, Intel Xeon).", "r²SCAN relaxation in VASP, 128 runs (164 atoms): 1,532 to 10,243 s each on 16 vCPUs (AMD EPYC, Intel Xeon).", "HSE06 single point in VASP, 4 runs (164 atoms): 1,679 to 2,540 s each on 16 vCPUs (AMD EPYC, Intel Xeon)."]}